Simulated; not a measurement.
{"formula": "TiCoC", "space_group": "P-62m", "property": "electric field gradients and quadrupole couplings", "method": {"name": "r²SCAN", "program": "dft", "known_error": "In our tests on 74 crystals, none a known magnet or with a U, 83 quadrupole couplings lay typically 10% from the measured ones, but small ones can be far off, and in four salts with nearly degenerate d orbitals Fe's Mössbauer splittings were mostly 1.6 to 3 times too large."}, "notes": ["The gradients are for atoms at rest. Vzz is the tensor's principal value of largest size. A coupling is the size of eQVzz/h, for the isotope's tabulated quadrupole moment Q (Stone, IAEA, INDC(NDS)-0833, 2021). A site's number counts its element's sites in the structure's order.", "The gradients are those of the magnetic state, whose order, uneven filling of the orbitals or slight distortion can give a site a gradient or an asymmetry that the structure's symmetry forbids. Where it makes a site's atoms differ, the largest is given. An NQR line leaves out the hyperfine field of that order, which would split it.", "The remaining notes are on the crystal's structure and ground state.", "r²SCAN puts the magnetic metals Cr, Fe and Co too low in energy beside many of their compounds, so one that has been made can seem unstable, most of all where that element is among its competing phases.", "r²SCAN can give a metal moments that are too large, or that the real one lacks, and can choose the wrong order."], "caution": "Some of these results are doubtful; see the notes after them.", "values": {"sites": {"Ti": {"Vzz_1e21_V_per_m2": 0.45, "asymmetry": 0.48, "isotope": "49Ti", "quadrupole_coupling_size_MHz": 2.68, "highest_NQR_line_MHz": 0.56}, "Co": {"Vzz_1e21_V_per_m2": 0.56, "asymmetry": 0.66, "Vzz_axis": "at right angles to c", "isotope": "59Co", "quadrupole_coupling_size_MHz": 5.66, "highest_NQR_line_MHz": 1.16}, "C1": {"Vzz_1e21_V_per_m2": -0.27, "asymmetry": 0.0}, "C2": {"Vzz_1e21_V_per_m2": -1.27, "asymmetry": 0.0}}}, "structure": {"cell": {"a": 5.669, "c": 3.096}, "sites": [["Ti", "3f", 0.4102, 0, 0], ["Co", "3g", 0.7527, 0, 0.5], ["C", "1a", 0, 0, 0], ["C", "2d", "1/3", "2/3", 0.5]], "relaxed_in": "r²SCAN", "starting_structure": "a guess, made by putting other elements into a known structure and scaling its cell"}, "ground_state": {"method": "r²SCAN", "program": "dft", "energy_above_hull_meV_per_atom": 220, "magnetic_order": "antiferromagnetic"}, "notes_on_the_results": {"notes": ["By Löwdin's projections, Co's d orbitals hold 7.79 electrons, and dxy + dx²−y² − (dxz + dyz)/2 − dz² is +0.07, with z along the axis of Vzz. These counts move charge from anions to cations, so they compare only between sites with like neighbours, and to about 0.03 electron. A positive imbalance makes Vzz more positive, but uneven p orbitals, which aren't counted, often outweigh it.", "At Ti, C1 and C2, a coarser mesh of k-points may change the gradient by up to a quarter, or by 0.04 × 10²¹ V/m² where it is small."]}, "run_times": {"this_property": ["r²SCAN single point with electric field gradients, 2 runs (18 atoms, spin-polarised): 32 s (648 k-points) and 48 s (11×11×11 k-mesh) on 16 vCPUs (AMD EPYC).", "r²SCAN single point (18 atoms, 648 k-points, spin-polarised): 37 s on 16 vCPUs (AMD EPYC).", "Together these used 31 vCPU-minutes."]}}